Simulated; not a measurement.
{"formula": "DyPd2Ge2", "space_group": "I4/mmm", "property": "orbital make-up of the electronic states", "method": {"name": "r²SCAN, with Löwdin's projections of the states", "program": "our DFT code", "known_error": "In our tests on 61 crystals, our DFT code and VASP agreed within 0.05 eV on a centre and 1 point on a share nine times in ten, but another choice of orbitals often changes a share by 10 to 60% of itself, and typically moves a centre by 0.1 eV, or by 0.3 for an early metal's d and 0.7 for a metal's p."}, "notes": ["Our DFT code projects the states on free atoms' orbitals, made orthogonal by Löwdin's method, and our own script averages over energy, so counts and shares are approximate.", "A shell's centre is the mean energy of the middle 80% of its filled states, over all its element's atoms, and its marks are the means around their 10% and 90% points. Its count includes its share of the bonds, so a formally empty shell has one too.", "Energies are from the Fermi level, and states are counted down to −12 eV, or −17 for Dy 5d, Ge 4s and Ge 4p. A shell may have gaps between its marks, so its centre is a mean and needn't be a level. Weight in a distant band can pull a mark far out, and the centre too.", "Densities of states are of both spins, and are converged to about 5%, except beside narrow peaks and in dips. Those at the Fermi level are averaged over about 0.1 eV, so beside a steep edge they take in its tail.", "The rest of the states lies in shells that aren't named, such as most elements' outer s, or in no orbital, as between the atoms. Most metals' empty p shells aren't projected on, so their neighbours' counts and shares take in part of that weight.", "The d shell of Dy is wide enough to take in part of the neighbours' states, so its weight in the filled states and at the Fermi level can be too high.", "The remaining notes are on the crystal's structure and ground state.", "Dy is calculated as trivalent, with its 4f electrons held in the core, so their moment and levels are left out. Its PAW file is pslibrary's, regenerated with an added f projector that was set by agreement with VASP."], "caution": "The crystal's structure or ground state is in some doubt; see the notes after the results.", "structure": {"cell": {"a": 4.223, "c": 10.142}, "sites": [["Dy", "2a", 0, 0, 0], ["Pd", "4d", 0, 0.5, 0.25], ["Ge", "4e", 0, 0, 0.3811]], "relaxed_in": "r²SCAN", "starting_structure": "a calculated one from the Materials Project"}, "values": {"filled_shells": {"Dy 5d": {"electrons_per_atom": 2.0, "centre_eV": -2.54, "lower_mark_eV": -7.9, "upper_mark_eV": -0.3}, "Pd 4d": {"electrons_per_atom": 9.3, "centre_eV": -3.6, "lower_mark_eV": -5.3, "upper_mark_eV": -1.7}, "Ge 4s": {"electrons_per_atom": 1.3, "centre_eV": -9.38, "lower_mark_eV": -11.1, "upper_mark_eV": -3.8}, "Ge 4p": {"electrons_per_atom": 2.9, "centre_eV": -3.58, "lower_mark_eV": -6.5, "upper_mark_eV": -0.6}}, "states_at_the_fermi_level_per_eV_per_atom": 0.46, "mean_states_per_eV_per_atom_in_ranges_from_the_fermi_level": {"−1.5 to 0 eV": 0.54, "−0.3 to 0 eV": 0.55, "0 to 0.3 eV": 0.38, "0 to 1.5 eV": 0.31}, "shares_at_the_fermi_level_percent": {"Pd 4d": 30, "Ge 4p": 30, "Dy 5d": 29, "Ge 4s": 4, "the rest": 7}, "states_at_the_fermi_level_per_eV_per_atom_of_its_element": {"Dy 5d": 0.66, "Pd 4d": 0.34, "Ge 4s": 0.046, "Ge 4p": 0.34}}, "ground_state": {"method": "r²SCAN", "program": "our DFT code", "energy_above_hull_meV_per_atom": 0, "magnetic_order_without_4f_moments": "none"}, "notes_on_the_results": {"notes": ["Within 1.5 eV of the Fermi level the density of states, per eV and atom and averaged over about 0.1 eV, is highest (0.78) at −0.45 eV. It stays above half of that from −1.03 to +0.13 eV. Within 1.5 eV of the Fermi level it is lowest (0.19) at the upper end of that range.", "The remaining notes are on the crystal's structure and ground state.", "Learned potentials relaxed some other structures of this formula and put them higher, and DFT didn't calculate them, so one may still be lower."]}, "run_times": {"this_property": ["Our DFT code, r²SCAN single point with density of states (5 atoms, 9×9×9 k-mesh, 17×17×17 k-mesh for the density of states): 26 s on 4 vCPUs (AMD EPYC)."]}}